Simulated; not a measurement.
{"formula": "Ag2Se", "space_group": "Cmcm", "property": "relaxed structure and formation energy", "method": {"name": "r²SCAN", "program": "dft", "known_error": "On compounds other than oxides and halides in our tests, it missed measured formation enthalpies by 0.06 eV per atom and volumes by 1.6% on average. Its competing phases and elements may have used one too. Put on one zero, their energies agreed within 0.13 meV per atom in nine of ten, but about one magnetic run in fifty ended in another state."}, "notes": ["A learned potential took the relaxation's first steps, and DFT finished it. No distortion of lower symmetry was looked for, except any that an order of spins or orbitals brings, so the crystal may be unstable against one.", "The hull is built from a list of measured and predicted phases of these elements, in the same method. Most of those were relaxed by a learned potential and then loosely by DFT, which in a few left the potential's cell as it was.", "In our tests the cohesive energies of 22 transition metals missed by 0.4 eV per atom on average, and a compound carries its elements' errors in proportion.", "The states at the Fermi level are averaged over about 0.1 eV.", "A label such as Ag1 counts that element's sites, in the structure's order.", "The formation energy is relative to fcc Ag and trigonal Se.", "r²SCAN puts Cu's and Ag's filled d levels too high, so such a compound's gap is typically 0.6 to 1.1 eV too narrow, and can close."], "structure": {"cell": {"a": 3.977, "b": 13.647, "c": 4.254}, "sites": [["Ag", "4c", 0, 0.0747, 0.25], ["Ag", "4c", 0, 0.7417, 0.25], ["Se", "4c", 0, 0.3913, 0.25]], "relaxed_in": "r²SCAN", "before_relaxation": {"source": "a calculated one from the Materials Cloud three-dimensional crystals database, as copied in the data set Massive Atomic Diversity", "space_group": "Cmcm", "cell": {"a": 3.946, "b": 13.168, "c": 4.18}, "sites": [["Ag", "4c", 0, 0.0778, 0.25], ["Ag", "4c", 0, 0.7443, 0.25], ["Se", "4c", 0, 0.396, 0.25]]}}, "values": {"formation_energy_eV_per_atom": -0.081, "energy_above_hull_meV_per_atom": 51, "cohesive_energy_eV_per_atom": 2.84, "band_gap_eV": 0.0, "states_at_fermi_level_per_eV_per_atom": 0.1, "unenhanced_sommerfeld_coefficient_mJ_per_K2_per_mol_of_atoms": 0.23, "density_g_per_cm3": 8.48, "volume_Å3_per_atom": 19.24, "magnetic_order": "none", "dimensions_of_bonding": 3, "is_polar": false, "nearest_neighbours_Å": {"Ag–Se": 2.8, "Ag–Ag": 2.92}, "neighbours": {"Ag1": "6 Ag (2 at 2.95, 2 at 3.02 and 2 at 3.29 Å) and 6 Se (4 at 2.95 and 2 at 3.20 Å) [distorted AgSe₆ trigonal prism]", "Ag2": "4 Se (2 at 2.80 and 2 at 2.85 Å) and 8 Ag (4 at 2.92, 2 at 3.02 and 2 at 3.29 Å) [AgSe₄ tetrahedron, angles 88 to 118°]", "Se": "10 Ag at 2.80 to 3.20 Å"}, "lowest_mixture_of_other_formulas": [{"formula": "Ag5Se3", "space_group": "P-1", "share_of_atoms": 0.889, "formation_energy_eV_per_atom": -0.081, "structure_is_from": "Alexandria"}, {"formula": "Ag", "share_of_atoms": 0.111}], "energy_above_that_mixture_meV_per_atom": -9}, "measured": ["Measured on Ag2Se (β): band gap 0.07 eV.", "Measured on Ag2Se (P212121): band gap 0.2 eV (polycrystal).", "Measured on Ag2Se (β, orthorhombic, P212121): band gap 0.15 eV (bulk).", "Measured on Ag2Se (P212121): cohesive energy 2.91 eV per atom (heats of formation).", "Measured on Ag2Se (α, orthorhombic, P212121): density 8.25 g/cm³ (pycnometric).", "Measured on Ag2Se (P212121): density 8.216 g/cm³ (288 K).", "Measured on Ag2Se (P212121): density 8 g/cm³.", "Measured on Ag2Se (P212121): formation enthalpy -38 kJ/mol (298 K).", "Measured on Ag2Se (P212121): formation enthalpy -9 kcal/mol (298 K).", "Measured on Ag2Se (P212121): formation enthalpy -43 kJ/mol (298 K, thermochemical tables).", "Measured on Ag2Se (P212121): volume 19.86 Å³/atom (290 K, diffraction)."], "notes_on_the_results": {"notes": ["The crystal lies 51 meV per atom above another structure of this formula, a measured one (COD 2230972) in space group P2_12_12_1. That structure has a formation energy of −0.132 eV per atom and 20.1 Å³ per atom, and is listed with 12 atoms in its primitive cell. On its own mesh of k-points, that structure's gap is 0.1 eV in r²SCAN (a full calculation, which looks between those k-points, may find it up to 1 eV narrower, or closed).", "No lower state came from starting with parallel spins.", "Its electrons could fill whole bands, but these overlap the next by at least 0.73 eV."]}, "run_times": {"relaxation_and_ground_state": ["r²SCAN single point, 5 runs (6 atoms): from 7 s (72 k-points, spin-polarised) to 16 s (800 k-points) on 4 vCPUs (AMD EPYC), summing to 51 s.", "r²SCAN relaxation (6 atoms, 336 k-points, 5 steps): 16 s on 4 vCPUs (AMD EPYC).", "r²SCAN single point with band energies (6 atoms, 400 k-points, bands at 302 k-points): 9 s on 16 vCPUs (AMD EPYC).", "Together these used 6.9 vCPU-minutes."]}}